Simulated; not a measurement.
{"formula": "CaTa4O11", "space_group": "P6_322", "property": "the electronic and static permittivities, Born charges and optical vibrations at Γ", "method": {"name": "the dielectric response, starting from the crystal as relaxed in r²SCAN", "program": "our DFT code", "run_in": "r²SCAN", "as_run": ["Our DFT code calculated the response to a field and the vibrations at Γ by perturbation theory in r²SCAN, for the relaxed crystal."], "by_quantity": ["birefringence: r²SCAN, of the electrons alone, at long wavelengths; in size", "refractive index: r²SCAN, of the electrons alone, at long wavelengths"], "in_general": "Perturbation theory gives the electronic permittivity and, except in most magnets, the Born charges. Where it can't take the ground state's functional, another stands in. Harmonic vibrations give the ions' part. Against measurements, r²SCAN's electronic permittivity was typically 5% off (HSE06's 2%), at worst 31% high or 66% low, and the top frequency 3%. Across 120 crystals, r²SCAN's static permittivity was typically 4% off below 20, and 21% above. Our DFT code gives the electrons' response and force constants. A repeat uses VASP. Our own scripts take slopes where runs give only forces or Berry phases, impose symmetry and sum rules, find the modes, and apply Gonze and Lee's formulas."}, "notes": ["Our DFT code calculated the response to a field and the vibrations at Γ by perturbation theory in r²SCAN, for the relaxed crystal."], "values": {"electronic_permittivity": 4.74, "static_permittivity": 37.6, "refractive_index": 2.177, "birefringence": 0.057, "lowest_optical_vibration_at_Γ_in_cm⁻¹": 63, "highest_vibration_at_Γ_without_the_longitudinal_shift_in_cm⁻¹": 904, "highest_vibration_at_Γ_with_the_longitudinal_shift_in_cm⁻¹": 908}, "structure": {"cell": {"a": 6.222, "c": 12.287}, "sites": [["Ca", "2c", "1/3", "2/3", 0.25], ["Ta", "2d", "1/3", "2/3", 0.75], ["Ta", "6g", 0.6414, 0, 0], ["O", "4f", "1/3", "2/3", 0.034], ["O", "6g", 0.2457, 0, 0], ["O", "12i", 0.0545, 0.4343, 0.6557]], "relaxed_in": "r²SCAN", "starting_structure": "a measured one from the Crystallography Open Database"}, "notes_on_the_results": {"notes": ["Electronic permittivity ε∞, with the ions held: 4.65 in the plane of a and b and 4.90 along c, with a mean of 4.74. Well below the gap and above the vibrations, the mean gives a refractive index of 2.177, and the birefringence is 0.057, with the higher index for a field along c.", "Born charges in e, as means over directions: Ca +2.52, Ta1 +7.52 (principal values +6.27, +6.27 and +10.02), Ta2 +7.08 (principal values +6.13, +6.76 and +8.36), O1 −2.74 (principal values −3.36, −3.36 and −1.48), O2 −2.87 (principal values −5.47, −2.18 and −0.98), O3 −2.87 (principal values −5.60, −1.97 and −1.04).", "Static permittivity, with the ions free and the cell held: 31.6 in the plane of a and b and 49.7 along c, with a mean of 37.6. Of the 32.9 that the ions add to the mean, 6.36 comes from the vibration at 116 cm⁻¹ (kinetic energy 59% Ta, 23% Ca and 18% O), 6.30 from that at 172 cm⁻¹ (46% Ca, 40% O and 14% Ta) and 4.07 from that at 276 cm⁻¹ (68% O and 31% Ta). The polar vibrations' mean frequency, weighted by what each adds and taken over inverse squares, is 167 cm⁻¹.", "Optical vibrations at Γ, without the longitudinal shift, run from 63 to 904 cm⁻¹, and number 93. The lowest one's kinetic energy is 90% Ta, and the highest one's 100% O. With the field that a long polar wave brings, the highest frequency in any direction is 908 cm⁻¹."]}, "run_times": {"this_calculation": ["Our DFT code, r²SCAN DFPT Γ-point phonons, permittivity and Born charges with their ground state (32 atoms, 32 k-points, further k-points of its own for the field's response): 74 s on 16 vCPUs (AMD EPYC)."]}}